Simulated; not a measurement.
{"material": "amorphous SiO₂/largely crystalline HfO₂ with an oxide layer of 75% Ba and 25% Cs", "family": "dipole layers between amorphous silica and largely crystalline hafnia", "design": {"dopant": "Ba", "codopant": "Cs", "share": 25}, "added_cations_1e14_per_cm2": {"Ba": 5.44, "Cs": 1.81}, "method": "Learned potentials made this structure. NEP89 quenched the two films, and PET-MAD relaxed them, and then, with every mass set to 25 u, melted the middle of the stack at 5000 K, held it at 3200 K for 4.5 ps, cooled it to 1400 K in 9 ps and then to 100 K, and relaxed it. r²SCAN in our DFT code at 500 eV (PAW, Γ point, dipole correction) then relaxed it for up to 12 steps, towards 0.12 eV/Å. Atoms tagged 0 stayed where the potentials put them, and those tagged 2 moved as one body. The undoped stacks' and crystalline oxides' values were calculated beforehand in our DFT code, with the same PAW files. A threshold shift is the vacuum step of a blank, which is the same stack with a layer of HfO₂, less this stack's.", "check_against_measurements": {"summary": "This method missed its check against measured shifts twice. At first, against the stack with no layer, only three of La, Al, Y, Mg and Sc had the right sign, where four were asked. The blank was brought in after that, and Ti, Ta, Sr and three lanthanides were tried, the last with Y standing in for them in the melt. Differences between layers were then 0.32 V off (root mean square), where 0.25 was allowed and predicting no change gives 0.44. Against the blank, ten of the 11 shifts were too negative, and two of the three measured as positive weren't reproduced. The most negative shift was about twice the largest reported for it, and for the four new elements with negative measured shifts, differences were no better than predicting none. So the check supports a large change's direction, and not its size. Most measured doses are unknown, and two values are inferred from abstracts. The other elements, and the gap, thickness and energy, are unchecked.", "properties": {"threshold shift": {"bar": "missed, with differences between layers 0.32 V off, where 0.25 was allowed and predicting no change gives 0.44, and two of three measured positive shifts not reproduced", "least_change_taken_as_resolved": "0.75 V"}}}, "limits": "There is no silicon channel, gate metal or fixed charge, and the layer was put at the interface by hand. The potentials have no explicit long-range electrostatics. PET-MAD's energies favour large dipoles more than r²SCAN's do, so it probably exaggerates differences between layers. The slab's free faces can set its gap. The melt's height is fixed by an assumed volume for each oxide, which the added thickness mostly repeats.", "zero_of_the_shifts": "The blank only adds HfO₂ to HfO₂, which should shift nothing, yet its vacuum step lies 0.26 ± 0.05 V from that of the stack with no layer, for an unknown cause. So the zero of these shifts is unsure by about that much, and those from the blank were mostly more negative than the measured ones.", "cells": 127, "threshold_shift_V": {"mean": -1.542, "standard_error": 0.089}, "added_thickness_angstrom": {"mean": 3.309, "standard_error": 0.029}, "slab_gap_r2SCAN_plus_HSE06_opening_eV": {"mean": 4.355, "standard_error": 0.062}, "energy_per_cation_from_crystalline_oxide_eV": {"mean": -1.465, "standard_error": 0.031}, "single_cells_shifts_V": [-2.22, -0.81, -3.13, -1.54, -1.62, -0.32, -1.36, -2.57, -0.66, -2.0, -3.35, -2.27, -0.42, -4.92, -1.21, -1.0, -1.09, 0.15, -0.55, -1.99, -2.46, -1.8, -0.31, -1.16, -1.13, -1.94, -2.09, -0.35, -1.62, -1.06, -0.08, -2.14, -2.49, -2.56, -0.13, -1.89, -1.22, -1.23, -2.58, -2.44, -0.59, -1.95, -2.54, -0.14, -1.13, -1.2, -1.16, -1.87, -1.95, -0.51, -1.96, -1.98, -1.31, -1.74, -0.22, -1.65, -1.99, -2.24, -1.51, -1.73, -0.68, -2.54, -1.07, -2.63, -2.65, -1.19, -0.53, -2.6, -1.18, -1.48, -1.79, -0.19, 0.34, -1.05, -2.19, -2.55, -0.98, -2.17, -1.38, -2.36, -4.25, -0.42, -2.07, -2.09, -2.65, -0.52, -2.33, 1.26, -2.36, -0.49, -0.92, -0.92, -1.41, -0.34, -1.51, -1.19, -1.42, -0.97, -0.32, -3.0, -3.71, -2.37, -0.8, -0.26, -0.0, -0.74, -2.19, -3.49, -1.14, -1.15, -3.01, 0.55, -1.15, -2.86, 0.61, -1.7, -2.57, -2.01, -0.75, -1.27, -1.81, -2.52, -1.36, -2.71, -1.26, -2.43, -2.02], "report": "Means over 127 cells, each ± its standard error. Learned potentials melted, quenched and relaxed them, and r²SCAN relaxed their middles further.\nLeft out: 1 because the gap was under 0.2 eV.\nThreshold shift from the blank: −1.54 ± 0.09 V. Single cells scatter by 1.01 V, with quartiles of −2.23, −1.51 and −0.92 V.\nThat is a dipole of −0.56 ± 0.03 D for each added cation, counted positive where the hafnia's side is positive.\nFrom the stack with no layer, the shift would be −1.27 ± 0.09 V. The check against measurements didn't settle which zero is better.\nFormal ionic charges on the same atoms, with no electronic screening, would give −1.71 ± 0.37 V from the blank.\nIn 4 of the cells, HSE06 at fixed atoms moves the shift by −0.02 ± 0.02 V. That isn't included.\nNo measured shift was compared for Ba.\nNo measured shift was compared for Cs.\nBa: effective coordination number 5.2, with Ba–O bonds of 2.67 Å. Of its oxygens, 47% also bind Si and 59% Hf. Its depths have a standard deviation of 2.3 Å.\nCs: effective coordination number 6.2, with Cs–O bonds of 3.10 Å. Of its oxygens, 63% also bind Si and 43% Hf. Its depths have a standard deviation of 1.8 Å.\nAgainst the stack with no layer, Si–O–Si bridges change by −0.1 ± 0.2 a cell, and oxygens on just one Si by +0.2 ± 0.4. Against the blank, whose HfO₂ itself opens about two bridges, they change by +2.0 ± 0.2 and −3.9 ± 0.3.\nCells with an O–O bond: 1.\nThickness added to the stack with no layer: +3.31 ± 0.03 Å. The melt was held 3.34 Å taller, by an assumed 46.0 Å³ for each added cation with its oxygen, so this thickness mostly repeats an input.\nGap of the whole slab: 4.35 ± 0.06 eV, against 5.09 in the blank. It is r²SCAN's mean of 3.40 eV, plus the 0.95 eV that HSE06 adds in 4 of the cells.\nIn r²SCAN the highest filled state lies 93% on O, with 21% in the two unmelted outer layers. In r²SCAN the lowest empty state lies 57% on O, 15% on Hf, 14% on Si, 10% on Ba, with 47% in the two unmelted outer layers. A state's shares are as our DFT code divides it among the atoms, and another division would give other shares.\nEnergy to take in a cation from BaO (space group 225, relaxed in r²SCAN in VASP) and Cs₂O (space group 166, relaxed in r²SCAN in VASP): −1.47 ± 0.03 eV. It includes what the fast quench leaves in the glass.\nr²SCAN's root mean square force on the melted atoms was 0.35 eV/Å before it relaxed them. The largest force left in a cell has a median of 0.11 eV/Å, and is at most 1.45.", "run_times": ["melt and quench of 2 cells with the learned potential PET-MAD, 64 runs (159 atoms): 1,975 to 6,452 s each on 4 vCPUs (AMD EPYC, Intel Xeon).", "r²SCAN relaxation in our DFT code, 127 runs (159 atoms): 155 to 1,009 s each on 16 vCPUs (AMD EPYC, Intel Xeon).", "HSE06 single point in our DFT code, 4 runs (159 atoms): 439 to 896 s each on 16 vCPUs (AMD EPYC, Intel Xeon).", "r²SCAN relaxation in our DFT code (159 atoms): 468 s on 16 vCPUs (AMD EPYC)."]}